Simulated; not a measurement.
{"formula": "Nb3Sb(PO4)6", "space_group": "R3", "property": "relaxed structure and formation energy", "method": {"name": "r²SCAN", "program": "dft", "known_error": "On oxides and halides in our tests, it missed measured formation enthalpies by 0.07 eV per atom and volumes by 1% on average. Its competing phases and elements may have used any of our builds. Put on one zero, their energies agreed within 0.13 meV per atom in nine of ten, but about one magnetic run in fifty ended in another state."}, "notes": ["The values with spin–orbit coupling rest on a further run, with no atom moved. All the others leave it out.", "The hull is built from a list of measured and predicted phases of these elements, in the same method. Most of those were relaxed by a learned potential and then loosely by DFT, which in a few left the potential's cell as it was.", "In our tests the cohesive energies of 22 transition metals missed by 0.4 eV per atom on average, and a compound carries its elements' errors in proportion.", "A label such as Nb1 counts that element's sites, in the structure's order.", "The formation energy is relative to bcc Nb, rhombohedral Sb, black P (measured enthalpies usually start from red P or else from white P, which lies higher) and O₂ molecules.", "The relaxed crystal is itself among the listed phases, one from the Materials Project.", "The gap in r²SCAN is typically 20 to 30% too narrow, by our tests."], "values": {"formation_energy_eV_per_atom": -2.475, "energy_above_hull_meV_per_atom": 0, "cohesive_energy_eV_per_atom": 5.72, "band_gap_eV": 1.98, "gap_is_direct": true, "least_direct_gap_eV": 1.98, "density_g_per_cm3": 3.27, "volume_Å3_per_atom": 14.5, "magnetic_order": "none", "formation_energy_with_spin_orbit_eV_per_atom": -2.474, "band_gap_with_spin_orbit_eV": 1.97, "least_direct_gap_with_spin_orbit_eV": 1.97, "dimensions_of_bonding": 3, "is_polar": true, "nearest_neighbours_Å": {"P–O": 1.49, "Nb–O": 1.94, "Sb–O": 2.19}, "neighbours": {"Nb1, Nb2 and Nb3": "6 O at 1.94 to 2.01 Å [NbO₆ octahedron, angles 84 to 96°]", "Sb": "6 O (3 at 2.19 and 3 at 2.30 Å) [SbO₆ octahedron, angles 85 to 98°]", "P1 and P2": "4 O at 1.49 to 1.56 Å", "O1, O2, O3, O5, O7 and O8": "1 P at 1.54 to 1.56 Å and 1 Nb at 1.94 to 2.01 Å (P–O–Nb 144 to 158°)", "O4 and O6": "1 P at 1.49 to 1.50 Å and 1 Sb at 2.19 to 2.30 Å (P–O–Sb 143 to 145°)"}, "lowest_mixture_of_other_formulas": [{"formula": "Nb5O2(PO4)7", "space_group": "C2/c", "share_of_atoms": 0.741, "formation_energy_eV_per_atom": -2.613}, {"formula": "Sb2P4O13", "space_group": "C2/c", "share_of_atoms": 0.224, "formation_energy_eV_per_atom": -2.09, "structure_is_by_analogy": true}, {"formula": "SbPO4", "space_group": "P2_1/m", "share_of_atoms": 0.035, "formation_energy_eV_per_atom": -2.025, "structure_is_from": "the Materials Project"}], "energy_above_that_mixture_meV_per_atom": 0}, "structure": {"cell": {"a": 8.743, "c": 22.339}, "sites": [["Nb", "3a", 0, 0, 0], ["Nb", "3a", 0, 0, 0.2188], ["Nb", "3a", 0, 0, 0.4984], ["Sb", "3a", 0, 0, 0.7199], ["P", "9b", 0.0005, 0.2842, 0.608], ["P", "9b", 0.024, 0.7451, 0.1081], ["O", "9b", 0.0195, 0.1949, 0.5511], ["O", "9b", 0.0456, 0.851, 0.1655], ["O", "9b", 0.0772, 0.8702, 0.0534], ["O", "9b", 0.0866, 0.8262, 0.7698], ["O", "9b", 0.149, 0.4656, 0.9306], ["O", "9b", 0.1746, 0.4441, 0.3268], ["O", "9b", 0.1642, 0.6868, 0.1142], ["O", "9b", 0.1824, 0.4525, 0.6195]], "relaxed_in": "r²SCAN", "before_relaxation": {"source": "a calculated one from the Alexandria database", "space_group": "R3", "cell": {"a": 8.876, "c": 22.708}, "sites": [["Nb", "3a", 0, 0, 0], ["Nb", "3a", 0, 0, 0.2171], ["Nb", "3a", 0, 0, 0.4993], ["Sb", "3a", 0, 0, 0.7185], ["P", "9b", 0.0003, 0.2863, 0.6075], ["P", "9b", 0.0185, 0.7357, 0.1084], ["O", "9b", 0.0231, 0.1968, 0.552], ["O", "9b", 0.0315, 0.8409, 0.1642], ["O", "9b", 0.0589, 0.8543, 0.0532], ["O", "9b", 0.0639, 0.8238, 0.7721], ["O", "9b", 0.1476, 0.4686, 0.9286], ["O", "9b", 0.1664, 0.4395, 0.3271], ["O", "9b", 0.1692, 0.6939, 0.1149], ["O", "9b", 0.1776, 0.4578, 0.6187]]}}, "notes_on_the_results": {"notes": ["DFT reaches this structure both by itself and after a learned potential has taken the relaxation's first steps. No distortion of lower symmetry was looked for, except any that an order of spins or orbitals brings, so the crystal may be unstable against one.", "Through its 6 O, each Nb shares corners with 6 P. Through its 6 O, Sb shares corners with 6 P. Through its 4 O, each P shares corners with 3 Nb and 1 Sb.", "Another structure of this formula, one from the Materials Project in space group Pc, lies 4 meV per atom below the crystal, which counts as a tie, and its volume is about 3% smaller.", "No moments survive from a start with parallel spins.", "The band gap is direct, at the zone-boundary point k = (0, 0, 1.5). Here k is in the reciprocal axes of the conventional cell."]}, "run_times": {"relaxation_and_ground_state": ["The learned potential PET-MAD, first guess at the structure, which DFT may not use (34 atoms): 12 s on 4 vCPUs (Intel Xeon).", "r²SCAN single point, 3 runs (34 atoms): from 11 s (25 k-points, spin-polarised) to 26 s (98 k-points) on 16 vCPUs, summing to 50 s.", "r²SCAN single point (34 atoms, 16 k-points): 15 s on 4 vCPUs (AMD EPYC).", "r²SCAN relaxation, 2 runs (34 atoms): 14 s (16 k-points, 8 steps) and 15 s (25 k-points, 7 steps) on 16 vCPUs (AMD EPYC).", "r²SCAN single point with band energies, 2 runs (34 atoms, 25 k-points): 30 s (bands at 35 k-points) and 40 s (bands at 43 k-points) on 16 vCPUs.", "r²SCAN+SOC single point with band energies (34 atoms, 16 k-points, bands at 7 k-points): 27 s on 16 vCPUs (AMD EPYC).", "Together these used 49 vCPU-minutes."]}}